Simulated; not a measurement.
{"series": "Core levels after adsorption of chlorinating gases on bare CoSi₂(111), ending in a Si–Co–Si trilayer", "what_changes": "the gas", "about": "These values are gathered from the members' own records, and the series may have further members that aren't given here. A pair of members is compared in the methods that have both. The methods disagree on it if two put it in opposite orders, each by more than any stated margin, and it's otherwise too close to tell if one is within that margin. Signs are counted likewise. A percentage is null where the mean size is within the margin. Agreement between methods doesn't show that they're right.", "quantities": [{"quantity": "shift of the named atom's line from the free molecule's, in eV", "methods_and_checks": ["Plane-wave PAW DFT in VASP 6.6.1, as the difference of total energies with and without a core hole, corrected on a surface for the hole's periodic images. Each functional takes the same structure, which r²SCAN+rVV10 in our DFT code relaxed, mostly from a learned potential's proposal. Each element's binding energies are tied to one measured line, so the functionals' agreement on their size shows little, and it's their changes between members that test them. The runs have a frozen core, and on our test molecules r²SCAN's 2p shifts of Al, Si, P and S were on average 6 to 7% larger than all-electron PySCF's, by up to 0.6 eV, and some metals' were off by as large a share or more. A small shift whose initial- and final-state parts nearly cancel can be off by a larger one. A member with unlike atoms of an element gives the sort that its note names. Unless the quantity names an element, that atom can be of another element from one member to the next, as the one that binds comes first. Outside metals each face has its own zero, its vacuum level, so a change of binding energy between faces includes that of their potentials, and spectra wouldn't show it as it stands. Members can differ in their site and coverage, and their own records have the known errors."], "members": [{"member": "BCl3", "note": "1s of B in BCl3, bonded to 3 Cl, and to Co of the surface; counted from free BCl3's B bonded to 3 Cl; its sort is unchecked against measurements", "r²SCAN": -2.84, "RPBE": -2.82, "PBEsol": -2.71}, {"member": "SOCl2", "note": "2p3/2 of S in SOCl2, bonded to O and 2 Cl, and to Co of the surface; counted from free SOCl2's S bonded to O and 2 Cl; its sort is unchecked against measurements", "r²SCAN": -3.55, "RPBE": -3.62, "PBEsol": -3.54}], "agreement": {"margin": 0.1, "all methods": {"on_each_member's_sign": {"agree": 2, "disagree": 0}, "on_each_pair's_order": {"agree": 1, "disagree": 0}}, "RPBE against r²SCAN": {"on_each_member's_sign": {"agree": 2, "disagree": 0}, "on_each_pair's_order": {"agree": 1, "disagree": 0}, "mean_difference": -0.025, "mean_absolute_difference_as_percent_of_the_mean_size": 1.4, "mean_absolute_difference_in_changes_between_members_as_percent_of_their_mean_size": 12.7}, "PBEsol against r²SCAN": {"on_each_member's_sign": {"agree": 2, "disagree": 0}, "on_each_pair's_order": {"agree": 1, "disagree": 0}, "mean_difference": 0.07, "mean_absolute_difference_as_percent_of_the_mean_size": 2.2, "mean_absolute_difference_in_changes_between_members_as_percent_of_their_mean_size": 16.9}}}, {"quantity": "Cl 2p3/2 binding energy from the Fermi level, in eV", "methods_and_checks": ["Plane-wave PAW DFT in VASP 6.6.1, as the difference of total energies with and without a core hole, corrected on a surface for the hole's periodic images. Each functional takes the same structure, which r²SCAN+rVV10 in our DFT code relaxed, mostly from a learned potential's proposal. Each element's binding energies are tied to one measured line, so the functionals' agreement on their size shows little, and it's their changes between members that test them. The runs have a frozen core, and on our test molecules r²SCAN's 2p shifts of Al, Si, P and S were on average 6 to 7% larger than all-electron PySCF's, by up to 0.6 eV, and some metals' were off by as large a share or more. A small shift whose initial- and final-state parts nearly cancel can be off by a larger one. A member with unlike atoms of an element gives the sort that its note names. Unless the quantity names an element, that atom can be of another element from one member to the next, as the one that binds comes first. Outside metals each face has its own zero, its vacuum level, so a change of binding energy between faces includes that of their potentials, and spectra wouldn't show it as it stands. Members can differ in their site and coverage, and their own records have the known errors."], "members": [{"member": "BCl3", "note": "2p3/2 of Cl in BCl3, bonded to B, and to Si of the surface; its sort is unchecked against measurements", "r²SCAN": 199.37, "RPBE": 199.38, "PBEsol": 199.41}, {"member": "SOCl2", "note": "2p3/2 of Cl in SOCl2, bonded to S; its sort is unchecked against measurements", "r²SCAN": 197.83, "RPBE": 197.85, "PBEsol": 197.92}], "agreement": {"margin": 0.1, "all methods": {"on_each_member's_sign": {"agree": 2, "disagree": 0}, "on_each_pair's_order": {"agree": 1, "disagree": 0}}, "RPBE against r²SCAN": {"on_each_member's_sign": {"agree": 2, "disagree": 0}, "on_each_pair's_order": {"agree": 1, "disagree": 0}, "mean_difference": 0.015, "mean_absolute_difference_as_percent_of_the_mean_size": 0.0, "mean_absolute_difference_in_changes_between_members_as_percent_of_their_mean_size": 0.6}, "PBEsol against r²SCAN": {"on_each_member's_sign": {"agree": 2, "disagree": 0}, "on_each_pair's_order": {"agree": 1, "disagree": 0}, "mean_difference": 0.065, "mean_absolute_difference_as_percent_of_the_mean_size": 0.0, "mean_absolute_difference_in_changes_between_members_as_percent_of_their_mean_size": 3.2}}}, {"quantity": "shift from the substrate's own line, of a surface atom that the species has changed, in eV", "methods_and_checks": ["Plane-wave PAW DFT in VASP 6.6.1, as the difference of total energies with and without a core hole, corrected on a surface for the hole's periodic images. Each functional takes the same structure, which r²SCAN+rVV10 in our DFT code relaxed, mostly from a learned potential's proposal. Each element's binding energies are tied to one measured line, so the functionals' agreement on their size shows little, and it's their changes between members that test them. The runs have a frozen core, and on our test molecules r²SCAN's 2p shifts of Al, Si, P and S were on average 6 to 7% larger than all-electron PySCF's, by up to 0.6 eV, and some metals' were off by as large a share or more. A small shift whose initial- and final-state parts nearly cancel can be off by a larger one. A member with unlike atoms of an element gives the sort that its note names. Unless the quantity names an element, that atom can be of another element from one member to the next, as the one that binds comes first. Outside metals each face has its own zero, its vacuum level, so a change of binding energy between faces includes that of their potentials, and spectra wouldn't show it as it stands. Members can differ in their site and coverage, and their own records have the known errors."], "members": [{"member": "BCl3", "note": "2p3/2 of surface Co bonded to 7 Si, and to B of the species; its sort is unchecked against measurements", "r²SCAN": 0.39, "RPBE": 0.35, "PBEsol": 0.34}, {"member": "SOCl2", "note": "2p3/2 of surface Co bonded to 7 Si, and to S of the species; its sort is unchecked against measurements", "r²SCAN": 0.12, "RPBE": 0.09, "PBEsol": 0.11}], "agreement": {"margin": 0.1, "all methods": {"on_each_member's_sign": {"agree": 1, "disagree": 0, "too_close_to_tell": 1}, "on_each_pair's_order": {"agree": 1, "disagree": 0}}, "RPBE against r²SCAN": {"on_each_member's_sign": {"agree": 1, "disagree": 0, "too_close_to_tell": 1}, "on_each_pair's_order": {"agree": 1, "disagree": 0}, "mean_difference": -0.035, "mean_absolute_difference_as_percent_of_the_mean_size": 13.7, "mean_absolute_difference_in_changes_between_members_as_percent_of_their_mean_size": 3.7}, "PBEsol against r²SCAN": {"on_each_member's_sign": {"agree": 2, "disagree": 0}, "on_each_pair's_order": {"agree": 1, "disagree": 0}, "mean_difference": -0.03, "mean_absolute_difference_as_percent_of_the_mean_size": 11.8, "mean_absolute_difference_in_changes_between_members_as_percent_of_their_mean_size": 14.8}}}]}